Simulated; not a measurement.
{"formula": "SrTiN2", "space_group": "P4/nmm", "property": "point defect", "of": {"defect": "interstitial H"}, "method": {"name": "DD-RSH-CAM supercell at one k-point, with the atoms held where r²SCAN left them after a search in PBEsol, and corrected for its size", "program": "VASP 6.6.1, with our DFT code for the band gap and the permittivities, and pydefect 0.10.1 for the correction", "known_error": "Hydrogen's levels were 0.13 eV from measured ones on average in eight semiconductors."}, "notes": ["Charges from +1 to −1 were calculated, in a supercell of 64 atoms whose images lie 10.9 Å apart. There, at one mean-value k-point, away from Γ, VASP relaxed twelve defect structures with PBEsol, and then, with r²SCAN, the best at each charge that the defect held. A relaxation stops, often at its first step in the second functional, once it is predicted to gain under 4 meV more in the first or 8 meV in the second, and that gain is counted. One that runs out of steps may have up to 50 meV left. The size correction (after Kumagai and Oba) uses a static permittivity of 19 to 28 by axis.", "VASP then ran DD-RSH-CAM on four of the defect's structures and on the perfect cell, with the atoms held. Those are the states that were stable in r²SCAN or might become so, and the hybrid hasn't tested any other charge. The valence-band top is the perfect cell's highest level, moved by r²SCAN's step from its k-point to the true top, and the gap of 2.3 eV is DD-RSH-CAM's by our DFT code. DD-RSH-CAM's share of exact exchange falls from 100% at short range to 14% at long range, which is the inverse of the crystal's electronic permittivity, and is half way between at 0.3 Å. Where a band edge is made of d levels whose shell isn't full, DD-RSH-CAM's gap can be far too wide: by 1 to 3 eV in the monoxides from MnO to NiO (Liu et al., 2020, J. Phys.: Condens. Matter 32, 015502). In our tests it is 0.7 eV too wide in TiO₂, whose shell is empty, and in LiCoO₂, whose cobalt has no moment, it is 6.5 eV where HSE06 gives 4.2.", "Only its likeliest places were calculated, so a lower one may have been missed. Only the nearest neighbours are listed, so longer bonds may be left out.", "The remaining notes are on the crystal's structure and ground state.", "The gap in r²SCAN is typically 20 to 30% too narrow, by our tests."], "caution": "Some of these results are doubtful; see the notes after them.", "values": {"host_band_gap_eV": 2.34, "stable_charges": [1, -1], "further_charges_may_be_stable": true, "transition_levels": [{"charges": "+1/-1", "above_valence_band_eV": 2.28, "below_conduction_band_eV": 0.06}]}, "structure": {"origin_choice": 2, "cell": {"a": 3.879, "c": 7.706}, "sites": [["Sr", "2c", 0.25, 0.25, 0.3382], ["Ti", "2c", 0.25, 0.25, 0.9133], ["N", "2a", 0.75, 0.25, 0], ["N", "2c", 0.25, 0.25, 0.6765]], "relaxed_in": "r²SCAN", "starting_structure": "a calculated one from the Materials Project"}, "ground_state": {"method": "r²SCAN", "program": "our DFT code", "energy_above_hull_meV_per_atom": 0, "magnetic_order": "none"}, "notes_on_the_results": {"notes": ["As the Fermi level rises through the gap, the defect's charge goes from +1 to −1. (+1/−1) lies 2.28 eV above the valence-band top and 0.06 eV below the conduction-band bottom. It takes more than one electron at once, but there the charge 0 lies 0.05 eV higher by a hydrogen-like estimate, so near that a negative U isn't shown.", "Counting from the valence-band top, the study from r²SCAN's energies, in HSE06's gap of 2.0 eV, has (+1/0) shallow, under 0.01 eV from the conduction-band bottom by a hydrogen-like model.", "At a charge of +1, it has 1 N at 1.03 Å. At a charge of −1, it has 4 Sr at 2.23 Å and 4 N at 2.54 Å.", "A charge of 0 came out stable in r²SCAN, and here its energy is only an estimate, so the level that skips it may be false.", "The level (+1/−1) lies so near the conduction-band bottom that the charge −1 may not be stable."]}, "run_times": {"this_property": ["Our DFT code, r²SCAN DFPT permittivity and Born charges with their ground state (8 atoms, 192 k-points, further k-points of its own for the field's response): 19 s on 16 vCPUs (AMD EPYC).", "Our DFT code, RPA@r²SCAN dielectric matrix at one q-point with its ground state (8 atoms, 4 k-points, 1,041 empty bands, 150 eV screening cutoff): 9 s on 16 vCPUs (AMD EPYC).", "Our DFT code, DD-RSH-CAM single point (8 atoms, 128 k-points): 23 s on 16 vCPUs (AMD EPYC).", "Our DFT code, DD-RSH-CAM's screened stand-in single point with band energies (8 atoms, 128 k-points, bands at 4 k-points): 55 s on 16 vCPUs (AMD EPYC).", "Our DFT code, r²SCAN single point (8 atoms, 72 k-points): 4 s on 4 vCPUs (AMD EPYC).", "Our DFT code, HSE06 single point with band energies (8 atoms, 128 k-points, bands at 4 k-points): 36 s on 16 vCPUs (Intel Xeon).", "Our DFT code, r²SCAN single point with band energies (8 atoms, 216 k-points, bands at 4 k-points): 6 s on 4 vCPUs (Intel Xeon 6975P-C).", "Our DFT code, r²SCAN DFPT Γ-point phonons, permittivity and Born charges with their ground state (8 atoms, 192 k-points, further k-points of its own for the field's response): 53 s on 4 vCPUs (Intel Xeon 6975P-C).", "pydefect, finite-size charge corrections, 14 runs: 2 to 5 s each on 4 vCPUs (AMD EPYC), summing to 35 s.", "Its runs, timed or not, include those on the perfect crystal, and the semilocal search for the defect's structures."]}}